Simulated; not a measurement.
{"formula": "Rb2KCl3", "space_group": "Immm", "property": "orbital make-up of the electronic states", "method": {"name": "r²SCAN+rVV10, with Löwdin's projections of the states", "program": "our DFT code", "known_error": "In our tests on 61 crystals, our DFT code and VASP agreed within 0.05 eV on a centre and 1 point on a share nine times in ten, but another choice of orbitals often changes a share by 10 to 60% of itself, and typically moves a centre by 0.1 eV, or by 0.3 for an early metal's d and 0.7 for a metal's p."}, "notes": ["Our DFT code projects the states on free atoms' orbitals, made orthogonal by Löwdin's method, and our own script averages over energy, so counts and shares are approximate.", "A shell's centre is the mean energy of the middle 80% of its filled states, over all its element's atoms, and its marks are the means around their 10% and 90% points. Its count includes its share of the bonds, so a formally empty shell has one too.", "Energies are from the valence-band top, and states are counted down to −17 eV. A shell may have gaps between its marks, so its centre is a mean and needn't be a level. Weight in a distant band can pull a mark far out, and the centre too.", "The shares of the highest filled and the lowest empty state are means over any states that are degenerate with them. Those within 0.3 eV can differ, since a flatter band nearby can outweigh that state.", "These states are calculated without spin–orbit coupling, which would split Rb 4p.", "The remaining notes are on the crystal's structure and ground state.", "The gap of a halide in r²SCAN+rVV10 is typically 25 to 35% too narrow, by our tests."], "caution": "Some of these results are doubtful; see the notes after them.", "values": {"filled_shells": {"Rb 4p": {"electrons_per_atom": 6.0, "centre_eV": -8.13, "lower_mark_eV": -8.2, "upper_mark_eV": -8.0}, "K 3p": {"electrons_per_atom": 6.0, "centre_eV": -10.91, "lower_mark_eV": -11.0, "upper_mark_eV": -10.8}, "Cl 3p": {"electrons_per_atom": 5.8, "centre_eV": -0.37, "lower_mark_eV": -0.7, "upper_mark_eV": -0.1}}, "shares_within_0.3_eV_of_the_valence_band_top_percent": {"Cl 3p": 98, "the rest": 2}, "shares_within_0.3_eV_of_the_conduction_band_bottom_percent": {"Cl 3p": 2, "the rest": 98}, "shares_of_the_highest_filled_state_percent": {"Cl 3p": 99, "the rest": 1}, "shares_of_the_lowest_empty_state_percent": {"the rest": 100}}, "structure": {"cell": {"a": 4.547, "b": 6.458, "c": 13.69}, "sites": [["Rb", "4i", 0, 0, 0.3318], ["K", "2a", 0, 0, 0], ["Cl", "2d", 0.5, 0, 0.5], ["Cl", "4j", 0.5, 0, 0.1585]], "relaxed_in": "r²SCAN+rVV10", "starting_structure": "a calculated one from the Alexandria database"}, "ground_state": {"method": "r²SCAN+rVV10", "program": "our DFT code", "energy_above_hull_meV_per_atom": 8, "magnetic_order": "none"}, "notes_on_the_results": {"notes": ["The highest energy at which Rb 4p holds most of the states is −7.98 eV, and the next band begins 7.00 eV above that. The highest energy at which K 3p holds most of the states is −10.83 eV, and the next band begins 2.50 eV above that.", "The rest of the states lies in shells that aren't named, such as most elements' outer s, or in no orbital, as between the atoms. At the conduction-band bottom it is so large that the named shells are a poor description. Most metals' empty p shells aren't projected on, so their neighbours' counts and shares take in part of that weight."]}, "run_times": {"this_property": ["Our DFT code, r²SCAN+rVV10 single point with density of states (6 atoms, 6×6×6 k-mesh, 13×13×13 k-mesh for the density of states): 27 s on 16 vCPUs (Intel Xeon)."]}}